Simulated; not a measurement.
{"formula": "CsSb2S4", "space_group": "P-1", "property": "Seebeck coefficient against doping and temperature", "of": {"carriers": "electrons"}, "method": {"name": "Boltzmann equation at a constant relaxation time, on r²SCAN's bands with spin–orbit coupling and without rVV10", "program": "The DFT code and BoltzTraP2 26.3.1", "known_error": "In our only tests with gaps over 1 eV in r²SCAN, on three oxides and TiCoSb, whose gaps reach 2.2 eV, it fell short of all 14 measured coefficients, typically by a third. Our checks add no k-points between the lines that a note describes, so a value can occasionally be off by several times what they show, above all where many bands cross near an edge, as in a supercell."}, "notes": ["Each mass is that of one parabolic band with as many electrons and the same conductivity or Seebeck coefficient.", "While one sign of carrier conducts, the coefficient depends on how the relaxation time changes with energy, and not on its length. The second set of values has scattering in proportion to the density of states, which in doped crystals missed measurements by more, nearly always falling short, and sometimes had the wrong sign.", "The highest power factor is sought among the dopings of 10¹⁷ to 10²¹ per cm³ that give the coefficient the carriers' own sign, and leave the Fermi level within 0.5 eV of the gap.", "Doping only moves the Fermi level in the static crystal's bands, which is crude at 10²¹ per cm³. Phonon drag and polarons are left out, and whether the crystal can be so doped or so heated isn't calculated.", "The remaining notes are on the crystal's structure and ground state.", "The gap in r²SCAN+rVV10 is typically 20 to 30% too narrow, by our tests."], "caution": "Some of these results are doubtful; see the notes after them.", "structure": {"cell": {"a": 6.383, "b": 6.738, "c": 9.598, "alpha": 80.46, "beta": 88.55, "gamma": 75.43}, "sites": [["Cs", "2i", 0.177, 0.1653, 0.0667], ["Sb", "2i", 0.1612, 0.1842, 0.5468], ["Sb", "2i", 0.4195, 0.5952, 0.6763], ["S", "2i", 0.0863, 0.4779, 0.7154], ["S", "2i", 0.2068, 0.8445, 0.4072], ["S", "2i", 0.3142, 0.928, 0.7644], ["S", "2i", 0.4084, 0.577, 0.0759]], "relaxed_in": "r²SCAN+rVV10", "starting_structure": "a calculated one from the Materials Project"}, "values": {"net_doping_per_cm3": [1e+18, 1e+19, 1e+20, 1e+21], "seebeck_coefficient_microvolt_per_K": {"300 K": [-486, -290, -115, -19], "600 K": [-571, -373, -184, -44], "900 K": [-619, -422, -228, -71]}, "seebeck_coefficient_with_scattering_by_density_of_states_microvolt_per_K": {"300 K": [-445, -250, -78, 4], "600 K": [-523, -326, -138, -2], "900 K": [-570, -372, -180, -15]}, "seebeck_coefficient_by_axis_microvolt_per_K": {"best conducting": {"300 K": [-485, -289, -115, -21], "600 K": [-571, -374, -185, -46], "900 K": [-621, -423, -230, -71]}, "second": {"300 K": [-480, -283, -108, -12], "600 K": [-564, -367, -184, -35], "900 K": [-620, -423, -232, -65]}, "third": {"300 K": [-506, -308, -123, 9], "600 K": [-574, -375, -171, -34], "900 K": [-602, -403, -202, -84]}}, "conductivity_over_relaxation_time_1e18_per_ohm_m_s": {"300 K": [0.047, 0.47, 4.5, 28], "600 K": [0.042, 0.42, 4.0, 26], "900 K": [0.037, 0.37, 3.6, 24]}, "conductivity_over_relaxation_time_by_axis_1e18_per_ohm_m_s": {"best conducting": {"300 K": [0.11, 1.1, 10, 68], "600 K": [0.099, 0.99, 9.4, 64], "900 K": [0.088, 0.87, 8.4, 59]}, "second": {"300 K": [0.02, 0.19, 1.8, 12], "600 K": [0.017, 0.17, 1.6, 11], "900 K": [0.015, 0.15, 1.4, 10]}, "third": {"300 K": [0.011, 0.12, 1.2, 2.6], "600 K": [0.012, 0.11, 1.1, 3.2], "900 K": [0.0098, 0.097, 0.89, 3.7]}}, "undoped_seebeck_coefficient_microvolt_per_K": {"900 K": -375}, "undoped_seebeck_coefficient_with_scattering_by_density_of_states_microvolt_per_K": {"900 K": -613}, "undoped_seebeck_coefficient_by_axis_microvolt_per_K": {"best conducting": {"900 K": -632}, "second": {"900 K": 239}, "third": {"900 K": -69}}, "undoped_conductivity_over_relaxation_time_1e18_per_ohm_m_s": {"900 K": 0.00093}, "undoped_conductivity_over_relaxation_time_by_axis_1e18_per_ohm_m_s": {"best conducting": {"900 K": 0.0019}, "second": {"900 K": 0.00062}, "third": {"900 K": 0.00032}}, "undoped_carriers_of_each_sign_per_cm3": {"900 K": 1.8e+16}, "fermi_level_above_the_conduction_band_bottom_eV": {"300 K": [-0.08, -0.02, 0.07, 0.33], "600 K": [-0.22, -0.1, 0.04, 0.32], "900 K": [-0.38, -0.2, -0.01, 0.3]}, "conductivity_mass_in_electron_masses": {"300 K": [0.6, 0.6, 0.63, 1.0], "600 K": [0.66, 0.67, 0.7, 1.1], "900 K": [0.75, 0.76, 0.79, 1.2]}, "seebeck_mass_in_electron_masses": {"300 K": [0.94, 0.94, 0.92, 0.62], "600 K": [0.91, 0.91, 0.9, 0.74], "900 K": [0.89, 0.89, 0.88, 0.81]}, "highest_power_factor_over_relaxation_time_1e10_W_per_m_K2_s": {"300 K": 6.0, "600 K": 14, "900 K": 21}, "doping_at_that_power_factor_per_cm3": {"300 K": 7e+19, "600 K": 1e+20, "900 K": 2e+20}, "seebeck_coefficient_at_that_power_factor_microvolt_per_K": {"300 K": -143, "600 K": -158, "900 K": -168}, "gap_of_these_bands_eV": 1.46}, "ground_state": {"method": "r²SCAN+rVV10", "program": "dft", "energy_above_hull_meV_per_atom": 0, "magnetic_order": "none"}, "notes_on_the_results": {"notes": ["The bands have a gap of 1.46 eV, against a gap of 1.47 eV without spin–orbit coupling.", "Within 0.3 eV of their bottom, the conduction bands have minima at the zone-boundary point k = (0.5, 0.5, 0) (one valley). Here k is in the reciprocal axes of the conventional cell. Valleys with a barrier of under 15 meV between them count as one. Where two bands cross, the interpolation can make the crossing look like a valley.", "The sums count the calculated bands' states within 1.2 eV of the band edges, with BoltzTraP2's limit on the Fermi function's argument (fd._FD_XMAX) set to 60. For the second set, our script finds the mean squared velocity at each energy in bins of 0.005 meV, on up to eight randomly shifted k-meshes.", "BoltzTraP2 interpolated the bands from 1,017 k-points that symmetry leaves distinct, and misses further points near the edges by about 1 meV. The crystal's lattice planes lie up to 9.5 Å apart, so each k-point near a band edge was put on a line of 12 across the zone, at right angles to those planes. As a check, the sums were repeated with lines of half as many, and with a Fourier series that is smoother from one line to the next, each time with other random shifts. That changes the given tables of Seebeck coefficients and conductivities by 4% or less, with a coefficient's size taken as at least 86 μV/K and at most 500.", "The undoped values hang on the gap, and the coefficient above all on the assumption that electrons and holes have the same relaxation time. At 900 K they hold only for a perfect crystal, since a real one's defects can outnumber so few carriers. At 300 and 600 K so few carriers cross the gap that they aren't given.", "The values without an axis are for grains of all orientations side by side. In so low a symmetry the axes are the conductivity's principal ones, which are found anew at each doping and temperature. It can conduct under 5% as well along the third as it does at best, so the coefficient there is of little use, and a few carriers of the other sign can set it."]}, "run_times": {"this_property": ["r²SCAN single point (14 atoms, 24 k-points): 10 s on 4 vCPUs (AMD EPYC).", "r²SCAN single point (14 atoms, 120 k-points): 11 s on 16 vCPUs (AMD EPYC).", "r²SCAN single point with band energies, 2 runs (14 atoms, 24 k-points): 11 s (bands at 44 k-points) and 16 s (bands at 115 k-points) on 16 vCPUs (AMD EPYC).", "r²SCAN single point with band energies, 2 runs (14 atoms, 24 k-points, bands at 15 k-points): 13 to 15 s each on 4 vCPUs (AMD EPYC).", "r²SCAN+SOC single point with band energies, 3 runs (14 atoms, 24 k-points): from 20 s (bands at 61 k-points) to 1.8 min (bands at 206 k-points) on 16 vCPUs (AMD EPYC), summing to 2.8 min.", "r²SCAN+SOC single point with band energies, 3 runs (14 atoms, 24 k-points): from 75 s (bands at 221 k-points) to 94 s (bands at 222 k-points) on 16 vCPUs (Intel Xeon), summing to 4.3 min.", "BoltzTraP2, band interpolation and Boltzmann transport, 3 runs (14 atoms, 9 bands): from 29 s (1,017 irreducible k-points) to 37 s (675 irreducible k-points) on 4 vCPUs (AMD EPYC), summing to 1.7 min.", "BoltzTraP2, band interpolation and search for valleys (14 atoms, 9 bands, 358 irreducible k-points): 3 s on 4 vCPUs (Intel Xeon).", "Together these used 2.2 vCPU-hours."]}}